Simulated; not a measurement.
{"formula": "Ti4RhCu", "space_group": "Cmmm", "property": "relaxed structure and formation energy", "method": {"name": "r²SCAN", "program": "dft", "known_error": "On alloys and other crystals with few anions or none in our tests, it missed measured formation enthalpies by 0.05 eV per atom and volumes by 1.5% on average. Its competing phases and elements may have used any of our builds. Put on one zero, their energies agreed within 0.13 meV per atom in nine of ten, but about one magnetic run in fifty ended in another state."}, "notes": ["A learned potential took the relaxation's first steps, and DFT finished it. No distortion of lower symmetry was looked for, except any that an order of spins or orbitals brings, so the crystal may be unstable against one.", "The hull is built from a list of measured and predicted phases of these elements, in the same method. Most of those were relaxed by a learned potential and then loosely by DFT, which in a few left the potential's cell as it was.", "In our tests the cohesive energies of 22 transition metals missed by 0.4 eV per atom on average, and a compound carries its elements' errors in proportion.", "The states at the Fermi level are averaged over about 0.1 eV.", "A label such as Ti1 counts that element's sites, in the structure's order.", "The formation energy is relative to ω-Ti (lower in r²SCAN than its usual form), fcc Rh and fcc Cu.", "Our list of phases has no other structure of this formula, so none was compared."], "values": {"formation_energy_eV_per_atom": -0.376, "energy_above_hull_meV_per_atom": 16, "cohesive_energy_eV_per_atom": 5.05, "band_gap_eV": 0.0, "states_at_fermi_level_per_eV_per_atom": 0.46, "unenhanced_sommerfeld_coefficient_mJ_per_K2_per_mol_of_atoms": 1.08, "density_g_per_cm3": 6.51, "volume_Å3_per_atom": 15.21, "magnetic_order": "none", "dimensions_of_bonding": 3, "is_polar": false, "nearest_neighbours_Å": {"Ti–Cu": 2.67, "Ti–Rh": 2.67}, "neighbours": {"Ti1": "2 Cu at 2.67 Å, 2 Rh at 2.67 Å and 9 Ti at 2.78 to 3.19 Å", "Ti2": "2 Rh at 2.67 Å, 2 Cu at 2.67 Å and 9 Ti at 2.78 to 3.19 Å", "Rh": "8 Ti at 2.67 Å and 4 Cu at 3.03 Å", "Cu": "8 Ti at 2.67 Å and 4 Rh at 3.03 Å"}, "lowest_mixture_of_other_formulas": [{"formula": "Ti2Cu", "space_group": "I4/mmm", "share_of_atoms": 0.5, "formation_energy_eV_per_atom": -0.117, "structure_is_from": "the Materials Project"}, {"formula": "Ti2Rh", "space_group": "I4/mmm", "share_of_atoms": 0.5, "formation_energy_eV_per_atom": -0.667, "structure_is_from": "the Materials Project"}], "energy_above_that_mixture_meV_per_atom": 16}, "structure": {"cell": {"a": 4.285, "b": 9.948, "c": 4.283}, "sites": [["Ti", "4i", 0, 0.3394, 0], ["Ti", "4j", 0, 0.1605, 0.5], ["Rh", "2a", 0, 0, 0], ["Cu", "2c", 0.5, 0, 0.5]], "relaxed_in": "r²SCAN", "before_relaxation": {"source": "a calculated one from the Open Quantum Materials Database", "space_group": "Cmmm", "cell": {"a": 4.294, "b": 9.916, "c": 4.292}, "sites": [["Ti", "4i", 0, 0.3381, 0], ["Ti", "4j", 0, 0.1617, 0.5], ["Rh", "2a", 0, 0, 0], ["Cu", "2c", 0.5, 0, 0.5]]}}, "notes_on_the_results": {"notes": ["No lower state came from starting with parallel spins."]}, "run_times": {"relaxation_and_ground_state": ["The learned potential PET-MAD, first guess at the structure, which DFT may not use (6 atoms): 9 s on 4 vCPUs (Intel Xeon).", "r²SCAN single point, 5 runs (6 atoms): from 8 s (420 k-points, light settings) to 16 s (900 k-points) on 4 vCPUs, summing to 69 s.", "r²SCAN relaxation (6 atoms, 420 k-points, 6 steps): 20 s on 4 vCPUs (AMD EPYC).", "r²SCAN single point with band energies (6 atoms, 504 k-points, bands at 382 k-points): 11 s on 16 vCPUs (AMD EPYC).", "Together these used 9.5 vCPU-minutes."]}}